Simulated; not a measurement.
{"formula": "Ca8P5Cl", "space_group": "I-4", "property": "phonon spectrum", "method": {"name": "harmonic phonons by finite displacements in r²SCAN", "program": "The DFT code for the forces and phonopy 4.13 for the interpolation, with our own scripts for the force constants and sums", "known_error": "In our tests of r²SCAN on insulators without moments, the highest optical frequency at Γ, without any longitudinal shift, was typically 1.3% from the measured one (91 crystals) and the entropy at 298 K 1.2% (62), with nine in ten within about 6 and 4%, but one soft polar mode was 30% too low."}, "notes": ["The force constants are from frozen waves at 4 distinct wavevectors, on a superlattice that is at least 15 Å across.", "The LO–TO splitting is from Born charges and ε∞ found by perturbation theory with r²SCAN.", "The optical frequencies at Γ are without the shift of the longitudinal modes.", "The sums over the modes are given whether or not the crystal survives to each temperature, and leave out anharmonicity and thermal expansion.", "An instability between the calculated wavevectors could be missed, as could a weak one to a uniform strain.", "The Debye temperature is that of a Debye spectrum with the same mean frequency, and can lie far from the usual one, which rests on the sound waves.", "The dispersion's lines are in the reciprocal axes of the conventional cell, and run from Γ up to the wave that doubles the primitive cell. A point with * is interpolated, which is least sure for the lowest branches, and can make a real mode imaginary. At ζ = 0 the longitudinal modes have their shift for that direction.", "Wavevectors q are in the reciprocal axes of the conventional cell.", "The remaining notes are on the crystal's structure and ground state.", "The gap in r²SCAN is typically 20 to 30% too narrow, by our tests."], "structure": {"cell": {"a": 8.742, "c": 8.741}, "sites": [["Ca", "8g", 0.0705, 0.1719, 0.3069], ["Ca", "8g", 0.0707, 0.3093, 0.9288], ["P", "2a", 0, 0, 0], ["P", "8g", 0.1335, 0.2488, 0.6186], ["Cl", "2c", 0, 0.5, 0.25]], "relaxed_in": "r²SCAN", "starting_structure": "a calculated one from the Alexandria database"}, "values": {"has_imaginary_modes": false, "highest_frequency_cm-1": 347, "optical_frequencies_at_gamma_cm-1": [78, 94, 94, 102, 107, 111, 111, 136, 136, 139, 150, 154, 154, 161, 164, 164, 165, 177, 197, 199, 203, 203, 204, 211, 226, 236, 236, 243, 248, 248, 251, 253, 257, 272, 272, 274, 287, 287, 287], "highest_longitudinal_frequency_at_gamma_cm-1": 347, "frequencies_at_zone_boundary_cm-1": {"q = (1/2, 1/2, 0)": [69, 70, 90, 94, 102, 114, 115, 119, 125, 126, 133, 134, 144, 144, 146, 150, 157, 168, 171, 174, 178, 180, 185, 187, 192, 195, 204, 212, 223, 226, 238, 246, 253, 256, 260, 271, 274, 275, 284, 293, 307, 320], "q = (1/2, 0, 1/2)": [73, 74, 77, 94, 105, 113, 116, 120, 128, 128, 134, 140, 143, 146, 149, 155, 158, 165, 170, 172, 180, 182, 183, 186, 190, 197, 200, 208, 212, 220, 241, 245, 251, 253, 262, 266, 272, 275, 290, 293, 320, 321], "q = (0, 0, 1)": [81, 83, 83, 93, 93, 101, 110, 114, 114, 123, 126, 126, 134, 145, 145, 161, 166, 172, 175, 175, 188, 189, 189, 190, 195, 208, 215, 220, 224, 230, 233, 233, 245, 245, 272, 272, 272, 282, 285, 285, 295, 301]}, "dispersion_cm-1": {"(ζ, 0, 0)": {"ζ = 0": [0, 0, 0, 78, 94, 95, 102, 107, 111, 111, 136, 139, 145, 150, 154, 155, 161, 164, 165, 174, 177, 197, 199, 203, 204, 211, 217, 226, 236, 240, 243, 248, 251, 253, 257, 269, 272, 274, 281, 287, 287, 328], "ζ = 1/2*": [54, 57, 80, 93, 98, 105, 108, 116, 120, 128, 129, 137, 142, 144, 145, 147, 164, 167, 169, 178, 180, 181, 186, 196, 198, 208, 213, 217, 224, 231, 235, 247, 250, 253, 260, 271, 273, 276, 284, 290, 296, 320], "ζ = 1": [81, 83, 83, 93, 93, 101, 110, 114, 114, 123, 126, 126, 134, 145, 145, 161, 166, 172, 175, 175, 188, 189, 189, 190, 195, 208, 215, 220, 224, 230, 233, 233, 245, 245, 272, 272, 272, 282, 285, 285, 295, 301]}, "(ζ, ζ, 0)": {"ζ = 0": [0, 0, 0, 78, 94, 95, 102, 107, 111, 111, 136, 139, 145, 150, 154, 155, 161, 164, 165, 174, 177, 197, 199, 203, 204, 211, 217, 226, 236, 240, 243, 248, 251, 253, 257, 269, 272, 274, 281, 287, 287, 328], "ζ = 1/4*": [42, 48, 71, 83, 93, 104, 107, 113, 117, 123, 134, 136, 143, 145, 149, 151, 157, 170, 171, 172, 179, 186, 194, 197, 201, 206, 215, 217, 228, 231, 238, 245, 253, 256, 259, 269, 274, 278, 282, 288, 297, 326], "ζ = 1/2": [69, 70, 90, 94, 102, 114, 115, 119, 125, 126, 133, 134, 144, 144, 146, 150, 157, 168, 171, 174, 178, 180, 185, 187, 192, 195, 204, 212, 223, 226, 238, 246, 253, 256, 260, 271, 274, 275, 284, 293, 307, 320]}, "(0, 0, ζ)": {"ζ = 0": [0, 0, 0, 84, 94, 94, 104, 107, 111, 111, 136, 136, 139, 154, 154, 156, 161, 164, 164, 165, 180, 199, 203, 203, 204, 211, 211, 226, 236, 236, 243, 248, 248, 253, 256, 258, 272, 272, 287, 287, 287, 347], "ζ = 1/2*": [61, 61, 78, 93, 93, 95, 114, 123, 126, 126, 134, 138, 138, 152, 152, 152, 158, 158, 161, 175, 180, 187, 187, 189, 192, 202, 214, 221, 229, 231, 231, 247, 247, 252, 257, 266, 270, 270, 294, 294, 296, 334], "ζ = 1": [81, 83, 83, 93, 93, 101, 110, 114, 114, 123, 126, 126, 134, 145, 145, 161, 166, 172, 175, 175, 188, 189, 189, 190, 195, 208, 215, 220, 224, 230, 233, 233, 245, 245, 272, 272, 272, 282, 285, 285, 295, 301]}}, "density_of_states": {"bin_width_cm-1": 20, "percent_of_modes": [0, 0, 1, 4, 6, 8, 10, 10, 11, 10, 8, 7, 7, 8, 5, 3, 1, 0]}, "mean_frequency_cm-1": 185, "mean_frequency_by_element_cm-1": {"Ca": 172, "P": 220, "Cl": 123}, "debye_temperature_of_the_mean_frequency_K": 356, "widest_gap_cm-1": 0, "zero_point_energy_meV_per_atom": 34.5, "vibrational_free_energy_meV_per_atom": {"50 K": 34, "100 K": 31, "200 K": 15, "298 K": -12, "600 K": -136, "1000 K": -361}, "vibrational_entropy_J_per_K_mol_atoms": {"50 K": 2.2, "100 K": 9.0, "200 K": 21.7, "298 K": 30.6, "600 K": 47.3, "1000 K": 59.9}, "isochoric_heat_capacity_J_per_K_mol_atoms": {"50 K": 5.5, "100 K": 14.4, "200 K": 21.3, "298 K": 23.2, "600 K": 24.5, "1000 K": 24.8}, "isochoric_specific_heat_at_298_K_J_per_g_K": 0.635, "mean_on_site_force_constant_N_per_m": {"Ca": 78, "P": 97, "Cl": 35}, "rms_displacement_along_one_axis_at_298_K_Å": {"Ca": 0.102, "P": 0.095, "Cl": 0.14}, "rms_displacement_along_one_axis_at_0_K_Å": {"Ca": 0.053, "P": 0.054, "Cl": 0.066}, "rms_displacement_by_axis_at_298_K_Å": {"Ca": {"c": 0.101, "perpendicular to c": 0.103}, "P": {"c": 0.092, "perpendicular to c": 0.096}, "Cl": {"c": 0.176, "perpendicular to c": 0.118}}}, "ground_state": {"method": "r²SCAN", "program": "dft", "energy_above_hull_meV_per_atom": 0, "magnetic_order": "none"}, "notes_on_the_results": {"notes": ["The zone's boundary is listed only where a wave doubles the cell. The softest mode there has 69% of its kinetic energy on Ca and 26% on P, and moves the atoms mostly along c. Ca moves furthest.", "The spectrum has no gap wider than 6 cm⁻¹."]}, "run_times": {"this_property": ["r²SCAN single point, 23 runs (14 atoms, 4×4×4 k-mesh): 14 to 46 s each on 4 vCPUs, summing to 13 min.", "r²SCAN single point, 74 runs (28 atoms, 32 k-points): 11 to 32 s each on 16 vCPUs, summing to 27 min.", "r²SCAN DFPT permittivity and Born charges with their ground state (14 atoms, 45 k-points, further k-points of its own for the field's response): 21 s on 16 vCPUs (Intel Xeon).", "phonopy, phonon spectrum and thermal properties from given force constants (14 atoms): 2 s on 4 vCPUs (AMD EPYC).", "phonopy, phonon density of states from given force constants (14 atoms): 2 s on 4 vCPUs (AMD EPYC).", "phonopy, phonon dispersion from given force constants (14 atoms): 1 s on 4 vCPUs (AMD EPYC).", "Together these used 8.0 vCPU-hours."]}}